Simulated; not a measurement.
{"formula": "Ba4Ag2Zn", "space_group": "I4/mmm", "property": "optical response and colour of a metal", "method": {"name": "r²SCAN", "program": "dft", "known_error": "In our tests on 21 metals, its reflectance near 633 nm missed the measured one by 4 percentage points in the median, but by 19 to 28 in copper, TiN and AuAl₂, and in an earlier test by 38 in VN."}, "notes": ["The spectrum is that of independent particles, without local fields or spin–orbit coupling. The free electrons' damping isn't calculated, but taken as 0.1 eV. The transitions between bands are smeared by 0.1 eV, and their lifetimes, which would smooth peaks and dips, are left out.", "A reflectance is a flat surface's at normal incidence, and the colour is that of its mirror reflection in daylight. They and ε are means over polarisations. The film is free-standing and has that mean ε, and the sunlight is AM1.5G. The sphere is far smaller than the wavelength, and a value for a range is a mean over photon energy. The dip is the lowest clear local minimum from 390 to 750 nm, and its place is only rough.", "r²SCAN puts the filled d bands of Ag too high, so any transitions from them begin too low, in a true metal by some tenths of an eV.", "The lowest plasmon is taken as the first energy at which ε₁ rises through zero with an ε₂ under 2, or under 5 if that zero is sharp. The strongest peak of energy loss can lie far higher. Over 8 eV ε₁ often grazes zero, so the plasmon can be many eV wide, and another zero could have counted. Its energy hasn't been tested against measurement."], "structure": {"cell": {"a": 8.135, "c": 8.172}, "sites": [["Ba", "8f", 0.25, 0.25, 0.25], ["Ag", "4c", 0, 0.5, 0], ["Zn", "2a", 0, 0, 0]], "relaxed_in": "r²SCAN", "starting_structure": "a calculated one from the Alexandria database"}, "values": {"unscreened_plasma_energy_of_free_electrons_eV": 3.79, "least_unscreened_plasma_energy_over_polarisations_eV": 3.7, "polarisation_of_plasmon_and_onset": "none, as they are those of the mean ε", "lowest_plasmon_eV": 8.21, "interband_onset_eV": null, "reflectance_percent": {"450 nm": 38, "550 nm": 35, "633 nm": 34, "650 nm": 40}, "permittivity_at_633_nm": {"ε1": -0.77, "ε2": 4.8}, "dip_in_reflectance": {"wavelength_nm": 610, "reflectance_percent": 31}, "interband_ε2": {"0.5 eV": 44, "0.75 eV": 34, "1 eV": 15, "1.25 eV": 12, "1.5 eV": 9.4, "2 eV": 4.9, "3 eV": 7.0, "5 eV": 3.1}, "plasmonic_quality_−ε1/ε2_at_633_nm": 0.16, "colour_CIELAB": {"L*": 66, "a*": -2, "b*": -5, "C*": 5}, "sunlight_absorbed_by_an_opaque_piece_percent": 45, "daylight_through_a_10_nm_film_percent": 52, "width_of_hyperbolic_range_eV": 0.0, "absorption_of_a_small_sphere_in_water_um2_per_um3": {"400 to 700 nm": 32, "700 to 1350 nm": 12}, "mean_interband_ε2_from_800_to_2500_nm": 21}, "ground_state": {"method": "r²SCAN", "program": "dft", "energy_above_hull_meV_per_atom": 63, "magnetic_order": "none"}, "notes_on_the_results": {"notes": ["The free electrons' plasma energy is 3.79 eV (3.7 across c and 4.0 along c). The mean ε₁ first rises through zero at 2.02 eV, but with an ε₂ of 5.3 that is too damped to count as a plasmon. The lowest zero that is sharp, or has little loss, is the plasmon at 8.21 eV. By axis, the lowest plasmons are: none under 8 eV (a zero at 2.22 eV is too damped) across c and 1.96 eV along c.", "Up to 8 eV, the mean ε₂ of the transitions between bands has local peaks of 7.8 at 2.4 eV, 3.7 at 5.2 eV and 1.7 at 7.0 eV. It is already over 1 at 0.3 eV, the lowest energy that is looked at, so no onset is given. A clear window, in which it stays under 1 just above the plasmon, is looked for only where the plasmon lies under 5 eV.", "At 633 nm, by axis, ε is −1.1 + 5.5i across c and −0.12 + 3.2i along c. Depending on the polarisation, it reflects 38% across c and 26% along c, a contrast of 12 points.", "Between 0.5 and 5 eV, a small sphere of it in water absorbs with its most prominent peak at 4.35 eV, where its cross-section for each volume is 126 μm² per μm³ and ε is −2.1 + 2.9i. The sphere's plasmon needs ε₁ near −3.5 and a small ε₂.", "From 2.31 eV to 2.77 eV, ε₁ is negative for one polarisation and positive for another, and that is the widest of several such stretches. But to count as hyperbolic it has to be larger in size than ε₂ in both, and no such range is 0.05 eV wide. Within that stretch it comes nearest at 2.52 eV, where ε is −1.1 + 7.0i across c and 1.5 + 8.8i along c."]}, "run_times": {"this_property": ["r²SCAN single point with independent-particle optics (7 atoms, 6×6×6 k-mesh, 140 bands, k·p interpolation between the k-points): 68 s on 4 vCPUs (AMD EPYC)."]}}